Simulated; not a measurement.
{"formula": "Sr2SmNbO6", "space_group": "P2_1/c", "property": "lattice thermal conductivity", "of": {"temperature_K": 300}, "method": {"name": "the phonons' Boltzmann equation with three-phonon, four-phonon and isotope scattering, and wave-like tunnelling between branches, on forces from r²SCAN", "program": "Our DFT code, phono3py 4.13 and FourPhonon 1.3, with our own scripts for the force constants", "known_error": "In our test of r²SCAN near 300 K on 7 crystals with such strongly damped phonons, it was typically a factor of 1.4 from the measured value, and mostly too low."}, "notes": ["The crystal is taken as perfectly ordered, and any mixing of its elements on one kind of site, as in a solid solution, would usually lower the conductivity, and greatly if their masses differ widely.", "The conductivity is a mean over directions, for the perfect lattice as it is at 0 K, whether or not that survives to this temperature.", "The force constants were fitted to the forces in 70 randomly displaced supercells, with Born charges found by perturbation theory in our DFT code with r²SCAN.", "The strongest bonds set the cubic forces' share, which says little of a loosely held atom.", "The carriers' medians are weighted by the heat that each mode carries, and that of the free path needn't be the product of the other two. These medians follow whichever modes still carry the heat, so more scattering can raise them.", "Branches are counted from the lowest at each wavevector.", "The phonons' mesh has 315 wavevectors, and a listed mode's share of the heat is that of all its equivalent wavevectors together. The modes nearest Γ also stand for the longer waves that the mesh misses, so their shares, and those of the lowest frequencies, depend on the mesh.", "Tunnelling between branches is in the conductivity, and is left out of the shares of the heat and of the medians.", "The 4f levels of Sm, which scatter phonons and hold heat in a real crystal, are left out.", "Wavevectors q are in the reciprocal axes of the conventional cell.", "Our tests of these vibrations against measurement had no crystal with a partly filled 4f shell in the core.", "The remaining notes are on the crystal's structure and ground state.", "Sm is calculated as trivalent, with its 4f electrons held in the core, so their moment and levels are left out. Its PAW file is pslibrary's, regenerated with an added f projector that was set by agreement with VASP.", "Sm's empty 4f level may really lie below the conduction band, and narrow the gap.", "The gap in r²SCAN is usually too narrow, unless a real 4f level lies inside it."], "caution": "Some of these results are doubtful; see the notes after them.", "structure": {"cell": {"a": 5.845, "b": 5.969, "c": 10.15, "beta": 124.89}, "sites": [["Sr", "4e", 0.2599, 0.0428, 0.7491], ["Sm", "2a", 0, 0, 0], ["Nb", "2d", 0.5, 0, 0.5], ["O", "4e", 0.1789, 0.0313, 0.2695], ["O", "4e", 0.2712, 0.6898, 0.0454], ["O", "4e", 0.3653, 0.2258, 0.0515]], "relaxed_in": "r²SCAN", "starting_structure": "a calculated one from the Materials Project"}, "values": {"conductivity_W_per_m_K": 2.3, "conductivity_by_axis_W_per_m_K": {"a": 2.2, "b": 2.2, "c": 2.1}, "principal_conductivities_W_per_m_K": [2.1, 2.2, 2.4], "isotopically_pure_conductivity_W_per_m_K": 2.3, "conductivity_in_100_nm_grains_W_per_m_K": 1.9, "conductivity_by_axis_within_one_100_nm_grain_W_per_m_K": {"a": 1.9, "b": 1.9, "c": 1.8}, "frequency_below_which_heat_is_carried_in_100_nm_grains_cm-1": {"50%": 69, "90%": 239}, "percent_of_heat_by_the_lowest_three_branches_in_100_nm_grains": 55, "lattice_thermal_diffusivity_mm2_per_s": 0.96, "isochoric_heat_capacity_MJ_per_m3_K": 2.36, "heat_carriers": {"median_free_path_nm": 16, "median_speed_km_per_s": 2.7, "median_lifetime_ps": 5.1, "percent_of_heat_capacity_that_carries_half_the_heat": 0.52}, "frequency_below_which_heat_is_carried_cm-1": {"50%": 60, "90%": 193}, "percent_of_heat_by_frequency_cm-1": {"0 to 50": 41, "50 to 100": 29, "100 to 150": 15, "150 to 200": 5, "200 to 250": 2, "250 to 300": 1, "300 to 350": 2, "over 350": 5}, "percent_of_heat_by_branch": {"1": 20, "2": 18, "3": 25, "4": 2, "5": 2, "6": 1, "7 to 60": 32}, "modes_that_carry_the_most_heat": [{"branch": 3, "at": "q = (1/9, 0, 0)", "equivalent_wavevectors": 2, "frequency_cm-1": 46, "speed_km_per_s": 5.6, "lifetime_ps": 15, "percent_of_heat": 4.3}, {"branch": 3, "at": "q = (0, 0, 1/5)", "equivalent_wavevectors": 2, "frequency_cm-1": 51, "speed_km_per_s": 6.1, "lifetime_ps": 11, "percent_of_heat": 3.6}, {"branch": 3, "at": "q = (1/9, 0, −1/5)", "equivalent_wavevectors": 2, "frequency_cm-1": 45, "speed_km_per_s": 5.9, "lifetime_ps": 12, "percent_of_heat": 3.6}, {"branch": 3, "at": "q = (0, 1/7, 0)", "equivalent_wavevectors": 2, "frequency_cm-1": 49, "speed_km_per_s": 5.8, "lifetime_ps": 9.7, "percent_of_heat": 3.4}, {"branch": 3, "at": "q = (0, 1/7, 1/5)", "equivalent_wavevectors": 4, "frequency_cm-1": 69, "speed_km_per_s": 5.7, "lifetime_ps": 6.4, "percent_of_heat": 3.3}, {"branch": 3, "at": "q = (1/9, 1/7, −1/5)", "equivalent_wavevectors": 4, "frequency_cm-1": 66, "speed_km_per_s": 5.5, "lifetime_ps": 5.6, "percent_of_heat": 2.8}, {"branch": 1, "at": "q = (0, 1/7, 0)", "equivalent_wavevectors": 2, "frequency_cm-1": 27, "speed_km_per_s": 3.2, "lifetime_ps": 25, "percent_of_heat": 2.7}, {"branch": 2, "at": "q = (0, 1/7, 0)", "equivalent_wavevectors": 2, "frequency_cm-1": 30, "speed_km_per_s": 3.5, "lifetime_ps": 17, "percent_of_heat": 2.2}], "heat_capacity_weighted_anharmonic_linewidth_percent_of_frequency": 4.1, "cubic_forces_at_classical_thermal_displacements_percent_of_harmonic": 16, "four_phonon_percent_of_heat_carrying_phonons_scattering": 14, "tunnelling_percent_of_conductivity": 22}, "ground_state": {"method": "r²SCAN", "program": "our DFT code", "energy_above_hull_meV_per_atom": 0, "magnetic_order_without_4f_moments": "none"}, "notes_on_the_results": {"notes": ["The direction of the lowest principal value lies 19° from c.", "The conductivity would be 14% higher without four-phonon scattering, and unchanged in the relaxation-time approximation.", "Our own correction for the longest sound waves, which phono3py's mesh samples poorly, gives 14% of the conductivity.", "The grains' walls are taken to scatter every phonon. The conductivity in grains includes 0.50 W/(m K) of tunnelling, which was calculated again with the walls' scattering added to the modes' widths. The values by axis within one grain include tunnelling.", "Tunnelling isn't calculated again for the mean values without four-phonon scattering and with one isotope of each element, but is held at 0.50 W/(m K).", "By the fitted force constants, the lowest optical mode at Γ is 82 cm⁻¹, with 42% of its kinetic energy on Sm, 35% on Sr and 15% on O; and the lowest mode of the waves that double the cell, at q = (0, 0, 1/2), is 58 cm⁻¹, moving the atoms mostly along a, with 36% of its kinetic energy on Sm, 35% on Sr, 17% on O and 12% on Nb. A mode can be low because its atoms are heavy, so these shares needn't show which atom is held most loosely.", "At 300 K its phonons are strongly damped. Heat then also shifts their frequencies, which is left out, and can change the value by a third or more.", "A separate calculation of its harmonic spectrum, by frozen waves, found no imaginary mode at its own wavevectors.", "The remaining notes are on the crystal's structure and ground state.", "Learned potentials relaxed some other structures of this formula and put them higher, and DFT didn't calculate them, so one may still be lower."]}, "run_times": {"this_property": ["Drawing of randomly displaced supercells: 2 s on 4 vCPUs (AMD EPYC).", "Our DFT code, r²SCAN single point, 60 runs: from 6 s (80 atoms, 3 k-points) to 27 s (100 atoms, 2×2×2 k-mesh) on 16 vCPUs, summing to 14 min.", "Our DFT code, r²SCAN single point, 14 runs: from 20 s to 34 s (both of those: 60 atoms, 4 k-points) on 4 vCPUs (AMD EPYC), summing to 6.3 min.", "Our DFT code, r²SCAN DFPT permittivity and Born charges with their ground state (20 atoms, 36 k-points, 144-point k-mesh for the field's response in a reduced basis): 2.7 min on 16 vCPUs (AMD EPYC).", "phono3py and FourPhonon, phonon Boltzmann transport with three-phonon scattering and randomly sampled four-phonon processes, after a fit of force constants to given forces (20 atoms, 315 three-phonon q-points): 5.3 min on 16 vCPUs (AMD EPYC).", "Together these used 6.3 vCPU-hours."]}}